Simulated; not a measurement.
{"material": "amorphous SiO₂/largely crystalline HfO₂ with an oxide layer of 75% Dy and 25% B", "family": "dipole layers between amorphous silica and largely crystalline hafnia", "design": {"dopant": "Dy", "codopant": "B", "share": 25}, "added_cations_1e14_per_cm2": {"B": 1.81, "Dy": 5.44}, "method": "Learned potentials made this structure. NEP89 quenched the two films, and PET-MAD relaxed them, and then, with every mass set to 25 u, melted the middle of the stack at 5000 K, held it at 3200 K for 4.5 ps, cooled it to 1400 K in 9 ps and then to 100 K, and relaxed it. r²SCAN in our DFT code at 500 eV (PAW, Γ point, dipole correction) then relaxed it for up to 12 steps, towards 0.12 eV/Å. Atoms tagged 0 stayed where the potentials put them, and those tagged 2 moved as one body. The undoped stacks' and crystalline oxides' values were calculated beforehand in our DFT code, with the same PAW files. A threshold shift is the vacuum step of a blank, which is the same stack with a layer of HfO₂, less this stack's. The learned potential is poor for open 4f shells, so it melted Y in place of Dy, and only the DFT relaxation tells the two apart. There Dy is trivalent, with its 4f electrons held in the core, so their levels are left out of the gap.", "check_against_measurements": "This method missed its check: for six elements, differences between mean shifts were 0.32 V off, where 0.25 was allowed and predicting no change gives 0.44. That supports a large change's direction, and not its size. The other quantities are unchecked. No measured shift was compared for B. Measured with Dy alone, in other stacks: about −0.25 V from a 1 nm cap, of which an unknown share reached the interface (Van Elshocht et al., Journal of Vacuum Science and Technology B 27, 209, 2009).", "limits": "There is no silicon channel, gate metal or fixed charge, and the layer was put at the interface by hand. The potentials have no explicit long-range electrostatics. PET-MAD's energies favour large dipoles more than r²SCAN's do, so it probably exaggerates differences between layers. The slab's free faces can set its gap. The melt's height is fixed by an assumed volume for each oxide, which the added thickness mostly repeats.", "note": "This is one small glass. Its step scatters from glass to glass by 0.6 to 1.2 V, depending on the layer, so only the mean of many is a prediction. A state's shares are as our DFT code divides it among the atoms, and another division would give other shares.", "caution": "Some of these results are doubtful; see the notes after them.", "zero_of_the_shifts": "The blank only adds HfO₂ to HfO₂, which should shift nothing, yet its vacuum step lies 0.26 ± 0.05 V from that of the stack with no layer, for an unknown cause. So the zero of these shifts is unsure by about that much, and those from the blank were mostly more negative than the measured ones. This layer's mean shift is negative from the blank and positive from the stack with no layer, so the calculation doesn't show which way it moves a threshold.", "threshold_shift_of_all_cells_V": {"mean": -0.259, "standard_error": 0.069, "cells": 128, "mean_from_the_stack_with_no_layer": 0.006}, "r2SCAN": {"vacuum_step_hafnia_less_silica_eV": -1.035, "slab_gap_eV": 4.123, "highest_filled_state_shares": {"O": 0.94, "Si": 0.01, "Hf": 0.03, "Dy": 0.03, "B": 0.0}, "lowest_empty_state_shares": {"O": 0.39, "Si": 0.0, "Hf": 0.61, "Dy": 0.0, "B": 0.0}, "threshold_shift_V": -0.353, "largest_force_left_eV_per_angstrom": 0.106, "dopants": {"B": {"effective_coordination_number": 2.98, "oxygen_bond_angstrom": 1.369, "share_of_its_oxygens_on_Si": 0.17, "share_of_its_oxygens_on_Hf": 0.5}, "Dy": {"effective_coordination_number": 5.32, "oxygen_bond_angstrom": 2.257, "share_of_its_oxygens_on_Si": 0.36, "share_of_its_oxygens_on_Hf": 0.56}}, "Si_O_Si_bridges": 44, "oxygens_on_one_Si": 8, "O_O_bonds": 0}, "structure_from_the_learned_potentials": {"cell_angstrom": [10.5, 10.5, 29.0], "elements": "O O O Si O O Si Si O O O O O O Si O O Si Si O O O Si O O Si Si Si Si O O O Si Si O O O O O O O O O Si O Si O O O O O O Si Si Si O Si O Si O Si O O Si O Si Si O O O O O O O Hf O O O Hf O O O Hf O O O O Hf Hf Hf O Hf Hf Hf O Hf Hf O Hf O Hf Hf O O O Hf Hf O O O O O Hf O O O Hf O O O Hf Hf O Hf O Hf Hf O O O O O O O O O Hf O O O O O O O O O Dy Dy O Dy B O O Dy O O Dy O O Dy O O B O", "tags": "00101011101100111000011000001111010101111000110011001100011111110000110021212221121112122211212111211121221221111212221222212111111222112222121211111111111111111111", "positions_angstrom": [[1.993, 1.491, 8.858], [4.124, 2.274, 7.462], [2.781, 8.325, 12.161], [9.264, 4.665, 5.937], [8.22, 0.691, 10.44], [5.684, 2.677, 5.43], [4.626, 9.997, 9.499], [3.842, 3.939, 11.201], [4.818, 0.942, 10.259], [8.797, 4.752, 7.492], [7.042, 8.565, 12.287], [0.994, 5.845, 9.853], [2.145, 7.383, 7.922], [10.11, 0.345, 8.614], [6.604, 5.27, 10.658], [1.363, 10.455, 11.733], [3.494, 3.567, 9.696], [0.971, 0.713, 7.851], [4.201, 2.12, 5.856], [4.209, 0.537, 5.494], [8.827, 8.846, 5.947], [4.145, 2.614, 12.106], [8.709, 10.209, 9.227], [0.707, 1.694, 6.568], [6.186, 9.282, 5.926], [2.077, 8.446, 6.689], [9.853, 7.606, 6.257], [4.667, 9.713, 6.314], [4.939, 1.186, 11.857], [4.269, 0.01, 12.752], [7.902, 4.816, 11.53], [6.613, 4.52, 9.215], [0.854, 7.152, 8.886], [9.076, 3.728, 11.191], [7.365, 2.613, 7.561], [5.156, 4.919, 11.383], [4.688, 10.034, 7.903], [2.643, 4.875, 11.853], [2.164, 6.227, 14.946], [0.901, 8.347, 10.043], [2.408, 9.761, 14.452], [10.065, 7.369, 7.883], [2.804, 2.816, 5.283], [7.881, 3.848, 8.478], [3.177, 9.472, 9.916], [9.0, 10.178, 14.662], [1.689, 9.894, 7.294], [1.978, 3.761, 7.56], [0.118, 4.077, 11.472], [8.496, 8.765, 9.976], [3.549, 8.567, 6.014], [7.71, 10.076, 7.95], [3.477, 9.208, 13.36], [1.039, 5.42, 11.458], [2.926, 2.761, 8.428], [8.186, 3.61, 5.264], [1.425, 3.113, 6.174], [5.841, 9.112, 10.022], [8.063, 1.094, 11.999], [8.881, 0.253, 13.119], [7.081, 8.347, 10.716], [8.823, 2.504, 12.193], [6.485, 1.294, 12.328], [1.963, 9.187, 10.957], [9.304, 6.249, 5.52], [7.235, 2.443, 5.938], [7.643, 9.903, 6.34], [7.726, 0.898, 5.648], [8.891, 3.332, 9.635], [0.547, 6.383, 12.599], [0.268, 4.088, 5.604], [0.856, 7.983, 5.705], [8.299, 4.809, 23.683], [6.57, 3.293, 18.539], [1.754, 3.056, 23.307], [9.383, 6.617, 18.13], [8.296, 1.31, 23.679], [0.283, 10.057, 21.922], [9.669, 8.306, 22.209], [1.744, 1.297, 19.406], [6.947, 1.227, 19.982], [0.281, 3.058, 21.92], [5.423, 8.17, 18.416], [9.43, 8.323, 20.086], [9.067, 4.822, 19.988], [3.006, 10.064, 21.724], [4.19, 8.205, 20.066], [1.755, 10.057, 23.31], [1.755, 6.556, 23.303], [7.006, 6.556, 23.311], [4.185, 2.876, 17.985], [2.759, 3.108, 19.496], [4.421, 8.309, 22.206], [2.821, 10.039, 19.522], [3.049, 8.309, 23.676], [8.24, 10.141, 19.593], [8.086, 6.707, 19.625], [4.012, 6.873, 17.758], [7.002, 3.056, 23.308], [4.008, 4.698, 15.94], [8.232, 2.909, 19.61], [0.069, 4.852, 18.224], [0.606, 1.308, 23.736], [6.394, 8.696, 16.57], [3.049, 4.806, 23.674], [9.669, 1.307, 22.208], [2.037, 4.213, 15.848], [5.858, 8.311, 23.736], [5.531, 3.056, 21.918], [4.1, 4.84, 19.814], [9.476, 1.278, 20.064], [9.537, 3.031, 18.098], [5.497, 1.43, 18.612], [3.008, 6.558, 21.72], [6.396, 6.245, 18.628], [5.534, 6.559, 21.921], [4.416, 1.306, 22.208], [0.608, 4.81, 23.733], [0.476, 8.064, 16.251], [8.257, 10.057, 21.725], [7.004, 10.057, 23.308], [9.667, 4.807, 22.208], [8.299, 8.307, 23.681], [5.257, 4.712, 17.628], [0.608, 8.304, 23.734], [2.773, 6.502, 19.575], [0.244, 8.263, 18.281], [6.705, 4.732, 16.262], [0.163, 4.933, 16.175], [1.786, 9.727, 17.737], [7.011, 0.22, 17.682], [8.256, 6.557, 21.725], [0.284, 6.556, 21.914], [5.857, 4.807, 23.733], [4.168, 1.353, 20.117], [1.484, 6.496, 18.022], [4.42, 4.807, 22.204], [5.855, 1.306, 23.734], [3.002, 3.053, 21.721], [3.048, 1.309, 23.684], [1.483, 4.737, 19.813], [8.253, 3.061, 21.724], [1.663, 8.319, 19.823], [5.535, 10.058, 21.915], [4.395, 8.126, 14.187], [5.996, 5.896, 14.283], [6.916, 7.979, 14.305], [2.554, 8.129, 16.18], [1.637, 3.367, 17.659], [3.934, 5.926, 13.806], [6.989, 5.48, 15.184], [6.744, 6.809, 10.358], [9.083, 8.593, 14.477], [1.141, 0.958, 13.673], [10.197, 0.535, 15.337], [9.547, 9.94, 18.064], [10.303, 6.662, 14.73], [8.156, 6.142, 14.943], [4.466, 10.061, 18.223], [0.312, 1.203, 17.715], [7.506, 10.378, 15.355], [6.978, 8.522, 19.623], [6.987, 9.934, 16.565], [1.85, 2.774, 14.564]]}, "structure_after_r2SCAN": {"cell_angstrom": [10.5, 10.5, 29.0], "elements": "O O O Si O O Si Si O O O O O O Si O O Si Si O O O Si O O Si Si Si Si O O O Si Si O O O O O O O O O Si O Si O O O O O O Si Si Si O Si O Si O Si O O Si O Si Si O O O O O O O Hf O O O Hf O O O Hf O O O O Hf Hf Hf O Hf Hf Hf O Hf Hf O Hf O Hf Hf O O O Hf Hf O O O O O Hf O O O Hf O O O Hf Hf O Hf O Hf Hf O O O O O O O O O Hf O O O O O O O O O Dy Dy O Dy B O O Dy O O Dy O O Dy O O B O", "tags": "00101011101100111000011000001111010101111000110011001100011111110000110021212221121112122211212111211121221221111212221222212111111222112222121211111111111111111111", "positions_angstrom": [[1.993, 1.491, 8.858], [4.124, 2.274, 7.462], [2.771, 8.332, 12.092], [9.264, 4.665, 5.937], [8.174, 0.758, 10.363], [5.684, 2.677, 5.43], [4.619, 10.0, 9.487], [3.855, 3.945, 11.163], [4.798, 0.946, 10.236], [8.797, 4.752, 7.492], [6.965, 8.633, 12.231], [1.0, 5.798, 9.768], [2.145, 7.383, 7.922], [10.11, 0.345, 8.614], [6.604, 5.294, 10.63], [1.348, 10.473, 11.602], [3.52, 3.58, 9.662], [0.971, 0.713, 7.851], [4.201, 2.12, 5.856], [4.209, 0.537, 5.494], [8.827, 8.846, 5.947], [4.158, 2.635, 12.072], [8.705, 10.233, 9.215], [0.707, 1.694, 6.568], [6.186, 9.282, 5.926], [2.077, 8.446, 6.689], [9.853, 7.606, 6.257], [4.667, 9.713, 6.314], [4.933, 1.201, 11.829], [4.27, 0.015, 12.708], [7.894, 4.828, 11.507], [6.615, 4.535, 9.194], [0.854, 7.152, 8.886], [9.067, 3.736, 11.181], [7.365, 2.613, 7.561], [5.147, 4.947, 11.328], [4.688, 10.034, 7.903], [2.633, 4.878, 11.778], [2.036, 6.188, 14.766], [0.883, 8.326, 10.028], [2.33, 9.79, 14.324], [10.065, 7.369, 7.883], [2.804, 2.816, 5.283], [7.881, 3.848, 8.478], [3.173, 9.447, 9.861], [8.922, 10.086, 14.47], [1.689, 9.894, 7.294], [1.978, 3.761, 7.56], [0.111, 4.073, 11.452], [8.51, 8.805, 9.992], [3.549, 8.567, 6.014], [7.71, 10.076, 7.95], [3.444, 9.233, 13.288], [1.036, 5.405, 11.367], [2.926, 2.761, 8.428], [8.186, 3.61, 5.264], [1.425, 3.113, 6.174], [5.844, 9.115, 9.966], [8.041, 1.117, 11.926], [8.918, 0.21, 12.942], [7.076, 8.371, 10.678], [8.804, 2.516, 12.18], [6.477, 1.315, 12.29], [1.958, 9.182, 10.894], [9.304, 6.249, 5.52], [7.235, 2.443, 5.938], [7.643, 9.903, 6.34], [7.726, 0.898, 5.648], [8.891, 3.337, 9.628], [0.529, 6.449, 12.416], [0.268, 4.088, 5.604], [0.856, 7.983, 5.705], [8.121, 4.701, 23.341], [6.388, 3.201, 18.25], [1.577, 2.948, 22.965], [9.208, 6.513, 17.791], [8.118, 1.202, 23.337], [0.105, 9.949, 21.58], [9.492, 8.198, 21.866], [1.581, 1.205, 19.132], [6.766, 1.132, 19.671], [0.103, 2.95, 21.578], [5.251, 8.061, 18.106], [9.25, 8.211, 19.754], [8.896, 4.72, 19.653], [2.828, 9.956, 21.382], [4.025, 8.113, 19.738], [1.577, 9.949, 22.967], [1.578, 6.448, 22.961], [6.828, 6.449, 22.969], [4.019, 2.781, 17.641], [2.594, 3.007, 19.164], [4.243, 8.201, 21.863], [2.663, 9.944, 19.204], [2.872, 8.201, 23.333], [8.045, 10.04, 19.268], [7.922, 6.602, 19.285], [3.835, 6.782, 17.446], [6.824, 2.948, 22.966], [3.892, 4.639, 15.62], [8.055, 2.813, 19.275], [-0.107, 4.748, 17.893], [0.428, 1.2, 23.393], [6.308, 8.639, 16.331], [2.872, 4.698, 23.332], [9.491, 1.199, 21.866], [1.911, 4.142, 15.568], [5.68, 8.203, 23.394], [5.353, 2.948, 21.575], [3.939, 4.736, 19.491], [9.314, 1.171, 19.688], [9.341, 2.949, 17.756], [5.326, 1.342, 18.291], [2.83, 6.451, 21.377], [6.232, 6.151, 18.282], [5.356, 6.451, 21.579], [4.239, 1.198, 21.866], [0.43, 4.702, 23.391], [0.338, 8.008, 15.972], [8.079, 9.949, 21.382], [6.826, 9.949, 22.966], [9.489, 4.7, 21.866], [8.122, 8.199, 23.339], [5.12, 4.605, 17.307], [0.43, 8.196, 23.392], [2.6, 6.394, 19.247], [0.067, 8.164, 17.984], [6.599, 4.573, 15.974], [0.024, 4.828, 15.861], [1.593, 9.658, 17.473], [6.863, 0.202, 17.373], [8.078, 6.449, 21.383], [0.106, 6.448, 21.572], [5.679, 4.699, 23.39], [4.0, 1.244, 19.776], [1.308, 6.397, 17.711], [4.242, 4.699, 21.861], [5.677, 1.198, 23.392], [2.824, 2.945, 21.378], [2.87, 1.201, 23.341], [1.314, 4.626, 19.485], [8.075, 2.953, 21.382], [1.499, 8.21, 19.512], [5.358, 9.95, 21.573], [4.306, 8.118, 14.128], [5.899, 5.84, 14.06], [6.834, 7.887, 14.185], [2.422, 8.085, 15.961], [1.467, 3.246, 17.346], [3.827, 5.941, 13.642], [6.893, 5.368, 14.928], [6.775, 6.826, 10.326], [8.984, 8.51, 14.266], [0.991, 0.92, 13.509], [10.097, 0.437, 15.187], [9.34, 9.812, 17.736], [10.197, 6.587, 14.491], [8.064, 6.034, 14.71], [4.3, 9.95, 17.88], [0.11, 1.107, 17.492], [7.404, 10.308, 15.084], [6.806, 8.415, 19.294], [6.87, 9.886, 16.29], [1.726, 2.766, 14.243]]}, "notes_on_the_results": {"known_limit": "Where our DFT code holds a lanthanide's 4f shell in the core, it uses pslibrary's PAW files with an added f projector. That projector was set by agreement with VASP, so a repeat in VASP isn't wholly independent. "}, "run_times": ["melt and quench of 2 cells with the learned potential PET-MAD, 64 runs (164 atoms): 3,274 to 5,510 s each on 4 vCPUs (AMD EPYC).", "r²SCAN relaxation in our DFT code, 128 runs (164 atoms): 138 to 979 s each on 16 vCPUs (AMD EPYC, Intel Xeon).", "HSE06 single point in our DFT code, 4 runs (164 atoms): 504 to 807 s each on 16 vCPUs (AMD EPYC)."]}